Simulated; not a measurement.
{"formula": "KPrSiSe4", "space_group": "P2_1", "property": "lattice thermal conductivity", "of": {"temperature_K": 600}, "method": {"name": "the phonons' Boltzmann equation with three-phonon, four-phonon and isotope scattering, and wave-like tunnelling between branches, on forces from r²SCAN+rVV10", "program": "Our DFT code, phono3py 4.13 and FourPhonon 1.3, with our own scripts for the force constants", "known_error": "In our test of r²SCAN near 300 K on 7 crystals with such strongly damped phonons, it was typically a factor of 1.4 from the measured value, and mostly too low."}, "notes": ["The crystal is taken as perfectly ordered, and any mixing of its elements on one kind of site, as in a solid solution, would usually lower the conductivity, and greatly if their masses differ widely.", "The conductivity is a mean over directions, for the perfect lattice as it is at 0 K, whether or not that survives to this temperature.", "The force constants were fitted to the forces in 142 randomly displaced supercells, with Born charges found by perturbation theory in our DFT code with r²SCAN.", "The strongest bonds set the cubic forces' share, which says little of a loosely held atom.", "The carriers' medians are weighted by the heat that each mode carries, and that of the free path needn't be the product of the other two. These medians follow whichever modes still carry the heat, so more scattering can raise them.", "Branches are counted from the lowest at each wavevector.", "The phonons' mesh has 567 wavevectors, and a listed mode's share of the heat is that of all its equivalent wavevectors together. The modes nearest Γ also stand for the longer waves that the mesh misses, so their shares, and those of the lowest frequencies, depend on the mesh. The four-phonon rates are sampled at random, so the lifetime and share of a mode that is scattered mostly that way can be far off.", "Tunnelling between branches is in the conductivity, and is left out of the shares of the heat and of the medians.", "The 4f levels of Pr, which scatter phonons and hold heat in a real crystal, are left out.", "An element's sites are numbered in the order in which the structure lists them.", "Wavevectors q are in the reciprocal axes of the conventional cell.", "Our tests of these vibrations against measurement had no crystal with a partly filled 4f shell in the core.", "The remaining notes are on the crystal's structure and ground state.", "Pr is calculated as trivalent, with its 4f electrons held in the core, so their moment and levels are left out. Its PAW file is pslibrary's, regenerated with an added f projector that was set by agreement with VASP.", "The gap in r²SCAN+rVV10 is usually too narrow, but the 4f levels that are left out, above all Pr's and Tb's, can really lie inside a wide gap, and make the real one narrower still."], "caution": "Some of these results are doubtful; see the notes after them.", "values": {"conductivity_W_per_m_K": 0.43, "conductivity_by_axis_W_per_m_K": {"a": 0.52, "b": 0.49, "c": 0.31}, "principal_conductivities_W_per_m_K": [0.28, 0.49, 0.52], "isotopically_pure_conductivity_W_per_m_K": 0.43, "conductivity_in_100_nm_grains_W_per_m_K": 0.4, "conductivity_by_axis_within_one_100_nm_grain_W_per_m_K": {"a": 0.48, "b": 0.46, "c": 0.28}, "frequency_below_which_heat_is_carried_in_100_nm_grains_cm-1": {"50%": 29, "90%": 137}, "percent_of_heat_by_the_lowest_three_branches_in_100_nm_grains": 73, "lattice_thermal_diffusivity_mm2_per_s": 0.3, "isochoric_heat_capacity_MJ_per_m3_K": 1.43, "heat_carriers": {"median_free_path_nm": 6.4, "median_speed_km_per_s": 1.6, "median_lifetime_ps": 3.5, "percent_of_heat_capacity_that_carries_half_the_heat": 0.75}, "frequency_below_which_heat_is_carried_cm-1": {"50%": 26, "90%": 133}, "percent_of_heat_by_frequency_cm-1": {"0 to 20": 34, "20 to 40": 39, "40 to 60": 7, "60 to 80": 3, "80 to 100": 3, "100 to 120": 2, "120 to 140": 4, "140 to 160": 2, "160 to 180": 2, "over 180": 4}, "percent_of_heat_by_branch": {"1": 26, "2": 26, "3": 24, "4": 2, "5": 1, "6": 1, "7 to 42": 19}, "modes_that_carry_the_most_heat": [{"branch": 3, "at": "q = (1/9, 0, 0)", "equivalent_wavevectors": 2, "frequency_cm-1": 19, "speed_km_per_s": 3.5, "lifetime_ps": 13, "percent_of_heat": 4.0}, {"branch": 3, "at": "q = (0, 1/9, 0)", "equivalent_wavevectors": 2, "frequency_cm-1": 19, "speed_km_per_s": 3.3, "lifetime_ps": 9.4, "percent_of_heat": 2.5}, {"branch": 3, "at": "q = (1/9, 1/9, 0)", "equivalent_wavevectors": 4, "frequency_cm-1": 25, "speed_km_per_s": 3.0, "lifetime_ps": 5.1, "percent_of_heat": 2.1}, {"branch": 1, "at": "q = (1/9, 1/9, 0)", "equivalent_wavevectors": 4, "frequency_cm-1": 13, "speed_km_per_s": 1.8, "lifetime_ps": 13, "percent_of_heat": 1.7}, {"branch": 2, "at": "q = (1/9, 0, 0)", "equivalent_wavevectors": 2, "frequency_cm-1": 11, "speed_km_per_s": 2.1, "lifetime_ps": 14, "percent_of_heat": 1.7}, {"branch": 2, "at": "q = (0, 1/9, 0)", "equivalent_wavevectors": 2, "frequency_cm-1": 9, "speed_km_per_s": 1.8, "lifetime_ps": 21, "percent_of_heat": 1.6}, {"branch": 3, "at": "q = (0, 0, 1/7)", "equivalent_wavevectors": 2, "frequency_cm-1": 16, "speed_km_per_s": 2.7, "lifetime_ps": 8.7, "percent_of_heat": 1.6}, {"branch": 2, "at": "q = (1/9, 1/9, 0)", "equivalent_wavevectors": 4, "frequency_cm-1": 16, "speed_km_per_s": 2.1, "lifetime_ps": 8.1, "percent_of_heat": 1.6}], "heat_capacity_weighted_anharmonic_linewidth_percent_of_frequency": 6.9, "that_linewidth_without_four_phonon_scattering_percent": 4.6, "cubic_forces_at_classical_thermal_displacements_percent_of_harmonic": 26, "four_phonon_percent_of_heat_carrying_phonons_scattering": 18, "tunnelling_percent_of_conductivity": 39}, "structure": {"cell": {"a": 6.778, "b": 6.969, "c": 8.874, "beta": 107.9}, "sites": [["K", "2a", 0.2337, 0, 0.4348], ["Pr", "2a", 0.2706, 0.009, 0.9478], ["Si", "2a", 0.2851, 0.4796, 0.1865], ["Se", "2a", 0.0895, 0.478, 0.3492], ["Se", "2a", 0.093, 0.4382, 0.9287], ["Se", "2a", 0.4751, 0.7402, 0.7631], ["Se", "2a", 0.4856, 0.7476, 0.2229]], "relaxed_in": "r²SCAN+rVV10", "starting_structure": "a calculated one from the Materials Project"}, "ground_state": {"method": "r²SCAN+rVV10", "program": "our DFT code", "energy_above_hull_meV_per_atom": 0, "magnetic_order_without_4f_moments": "none"}, "notes_on_the_results": {"notes": ["The direction of the lowest principal value lies 3° from the normal to a and b.", "The conductivity would be 16% higher without four-phonon scattering, and unchanged in the relaxation-time approximation.", "Our own correction for the longest sound waves, which phono3py's mesh samples poorly, gives 9% of the conductivity.", "The grains' walls are taken to scatter every phonon. The conductivity in grains includes 0.17 W/(m K) of tunnelling, which was calculated again with the walls' scattering added to the modes' widths. The values by axis within one grain include tunnelling.", "Tunnelling isn't calculated again for the mean values without four-phonon scattering and with one isotope of each element, but is held at 0.17 W/(m K).", "By the fitted force constants, the lowest optical mode at Γ is 57 cm⁻¹, moving the atoms mostly along b, with 87% of its kinetic energy on Se (75% on Se1); and the lowest mode of the waves that double the cell, at q = (0, 0, 1/2), is 22 cm⁻¹, moving the atoms mostly along b, with 63% of its kinetic energy on Se (19% on Se2 and 15% on Se1) and 30% on Pr. Under 40 cm⁻¹ the fit can be off by tens of cm⁻¹, and can hide a weak instability. A mode can be low because its atoms are heavy, so these shares needn't show which atom is held most loosely.", "At 600 K its phonons are strongly damped. Heat then also shifts their frequencies, which is left out, and can change the value by a third or more.", "A separate calculation of its harmonic spectrum, by frozen waves, found no imaginary mode at its own wavevectors."]}, "run_times": {"this_property": ["Drawing of randomly displaced supercells: 2 s on 4 vCPUs (AMD EPYC).", "Our DFT code, r²SCAN+rVV10 single point, 146 runs: from 10 s (42 atoms, 6 k-points) to 48 s (70 atoms, 12 k-points) on 16 vCPUs (AMD EPYC), summing to 52 min.", "Our DFT code, r²SCAN DFPT permittivity and Born charges with their ground state (14 atoms, 40 k-points, 192-point k-mesh for the field's response in a reduced basis): 6.3 min on 16 vCPUs (AMD EPYC).", "phono3py and FourPhonon, phonon Boltzmann transport with three-phonon scattering and randomly sampled four-phonon processes, after a fit of force constants to given forces (14 atoms, 567 three-phonon q-points): 7.4 min on 16 vCPUs (AMD EPYC).", "Together these used 18 vCPU-hours."]}}